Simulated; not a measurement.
{"formula": "Nb4Pt", "space_group": "C2/m", "property": "orbital make-up of the electronic states", "method": {"name": "r²SCAN, with Löwdin's projections of the states", "program": "our DFT code", "known_error": "In our tests on 61 crystals, our DFT code and VASP agreed within 0.05 eV on a centre and 1 point on a share nine times in ten, but another choice of orbitals often changes a share by 10 to 60% of itself, and typically moves a centre by 0.1 eV, or by 0.3 for an early metal's d and 0.7 for a metal's p."}, "notes": ["Our DFT code projects the states on free atoms' orbitals, made orthogonal by Löwdin's method, and our own script averages over energy, so counts and shares are approximate.", "A shell's centre is the mean energy of the middle 80% of its filled states, over all its element's atoms, and its marks are the means around their 10% and 90% points. Its count includes its share of the bonds, so a formally empty shell has one too.", "Energies are from the Fermi level, and states are counted down to −12 eV, or −17 for Nb 4d. A shell may have gaps between its marks, so its centre is a mean and needn't be a level. Weight in a distant band can pull a mark far out, and the centre too.", "Densities of states are of both spins, and are converged to about 5%, except beside narrow peaks and in dips. Those at the Fermi level are averaged over about 0.1 eV, so beside a steep edge they take in its tail.", "The rest of the states lies in shells that aren't named, such as most elements' outer s, or in no orbital, as between the atoms. Most metals' empty p shells aren't projected on, so their neighbours' counts and shares take in part of that weight.", "These states are calculated without spin–orbit coupling, which would split Pt 5d."], "values": {"filled_shells": {"Nb 4d": {"electrons_per_atom": 4.2, "centre_eV": -2.06, "lower_mark_eV": -4.4, "upper_mark_eV": -0.5}, "Pt 5d": {"electrons_per_atom": 8.8, "centre_eV": -4.12, "lower_mark_eV": -5.3, "upper_mark_eV": -1.8}}, "states_at_the_fermi_level_per_eV_per_atom": 0.76, "mean_states_per_eV_per_atom_in_ranges_from_the_fermi_level": {"−1.5 to 0 eV": 1.04, "−0.3 to 0 eV": 0.76, "0 to 0.3 eV": 0.84, "0 to 1.5 eV": 0.78}, "shares_at_the_fermi_level_percent": {"Nb 4d": 77, "Pt 5d": 11, "the rest": 13}, "states_at_the_fermi_level_per_eV_per_atom_of_its_element": {"Nb 4d": 0.73, "Pt 5d": 0.4}}, "structure": {"cell": {"a": 13.403, "b": 4.663, "c": 2.778, "beta": 96.86}, "sites": [["Nb", "4i", 0.2033, 0, 0.812], ["Nb", "4i", 0.4024, 0, 0.5744], ["Pt", "2a", 0, 0, 0]], "relaxed_in": "r²SCAN", "starting_structure": "a calculated one from the Alexandria database"}, "ground_state": {"method": "r²SCAN", "program": "our DFT code", "energy_above_hull_meV_per_atom": 127, "magnetic_order": "none"}, "notes_on_the_results": {"notes": ["Within 1.5 eV of the Fermi level the density of states, per eV and atom and averaged over about 0.1 eV, is highest (1.38) at −1.35 eV. Within 1.5 eV of the Fermi level it is lowest (0.63) at +1.10 eV."]}, "run_times": {"this_property": ["Our DFT code, r²SCAN single point with density of states (5 atoms, 832 k-points, 5,400-point k-mesh for the density of states): 27 s on 16 vCPUs (AMD EPYC)."]}}